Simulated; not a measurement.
{"formula": "Co(NO3)2·2H2O", "space_group": "P2_1/c", "property": "lattice thermal conductivity", "of": {"temperature_K": 600}, "method": {"name": "the phonons' Boltzmann equation with three-phonon, four-phonon and isotope scattering but none by spins, and wave-like tunnelling between branches, on forces from r²SCAN+U+rVV10", "program": "The DFT code, phono3py 4.13 and FourPhonon 1.3, with our own scripts for the force constants", "known_error": "In our tests near 300 K, some in PBEsol, crystals that were too anharmonic for this method or had imaginary modes came out at 0.3 to 4 times the measured value."}, "notes": ["The crystal is taken as perfectly ordered, and any mixing of its elements on one kind of site, as in a solid solution, would usually lower the conductivity, and greatly if their masses differ widely.", "The forces are those of the antiferromagnetic state that was calculated, at 0 K. Heat that the spins carry is left out, and so is their scattering of phonons. That scattering would lower the lattice's part, above all where the spins are disordered. In our test at 300 K, MnF₂, MnO and MnTe, and NiO and Fe₂O₃ with a U, came out at 0.7 to 1.4 times their measured conductivities, but Cr₂O₃ at 3.4 times.", "An element's sites are numbered in the order in which the structure lists them.", "Wavevectors q are in the reciprocal axes of the conventional cell.", "The remaining notes are on the crystal's structure and ground state.", "In our tests on oxides, the gap in r²SCAN with a U missed measured ones by 0.5 eV on average, and was about as often too wide as too narrow.", "r²SCAN+U+rVV10 can choose the wrong magnetic order, or give one to a crystal that really has none."], "caution": "Some of these results are doubtful; see the notes after them.", "values": {"conductivity_W_per_m_K": null}, "structure": {"cell": {"a": 5.59, "b": 8.491, "c": 7.953, "beta": 132.28}, "sites": [["Co", "2a", 0, 0, 0], ["N", "4e", 0.0843, 0.1999, 0.3475], ["H", "4e", 0.3705, -0.0128, 0.7788], ["H", "4e", 0.4648, 0.6112, 0.1677], ["O", "4e", 0.0418, 0.5728, 0.267], ["O", "4e", 0.0493, 0.7387, 0.5894], ["O", "4e", 0.3232, 0.242, 0.8939], ["O", "4e", 0.4909, 0.0119, 0.2552]], "relaxed_in": "r²SCAN+U+rVV10 (U = 2.3 eV on Co)", "starting_structure": "a calculated one from the Materials Project"}, "ground_state": {"method": "r²SCAN+U+rVV10", "program": "dft", "energy_above_hull_meV_per_atom": 0, "magnetic_order": "antiferromagnetic"}, "notes_on_the_results": {"notes": ["The conductivity isn't settled, since at 600 K the calculated widths of its phonons are on average 75.1% of their frequencies, counting none as over 100%, and we trust this perturbation theory only up to 8%. Without four-phonon scattering, whose calculated rates are unsure once they are so high, the mean width would be 11.0%. The fitted force constants give no imaginary phonon.", "Much of the heat would pass by tunnelling between modes, which this method overestimates in a crystal of weakly bound layers, chains or molecules. The solution itself came to 2.08 W/(m K), as a mean over directions. That and the figures below may be far off, and count as no values. In our tests, crystals that were too anharmonic mostly came out at 0.4 to 0.9 times their measured conductivities, but CuI at 4 times. The force constants were fitted to the forces in 70 randomly displaced supercells, with Born charges found by perturbation theory with PBEsol+U, on the crystal as relaxed in that, with a U of 3.32 eV on Co.", "By direction, the solution came to 2.96 W/(m K) along a, 2.25 along b and 2.43 along c, and its principal values are 0.90, 2.25 and 3.09. The lowest lies 14° from the normal to a and b. The lowest isn't settled, since much of it is tunnelling between modes, which this method overestimates across weakly bound layers or chains.", "The heat capacity is 3.32 MJ/(m³ K). In displacements as large as classical thermal motion's, the cubic forces are 21% of the harmonic ones. The strongest bonds set that figure, which says little of a loosely held atom. Over all the modes, most of which carry little heat, the phonons' widths are on average 75.1% of their frequencies, and would be 11.0% without four-phonon scattering. Four-phonon collisions make 68% of the scattering of those that carry the heat.", "Half of the heat is carried by phonons below 47 cm⁻¹, and nine tenths below 108, in a spectrum that reaches 3680 and whose widest gap runs from 1641 to 3510. Half is carried by free paths of over 1.8 nm, in modes that hold 0.51% of the heat capacity. Half is carried by phonons that are faster than 2.5 km/s, and half by those that live longer than 0.66 ps. These medians follow whichever modes still carry the heat, so more scattering can raise them.", "By frequency, in steps of 50 cm⁻¹ from zero, the shares of the heat are 55, 34, 2, 1, 2, 0 and 1%, with 5% above 350. By branch, counted from the lowest at each wavevector, the first 6 carry 29, 31, 25, 2, 1 and 1%, and the other 84 together 10%.", "These are the 8 modes with the largest shares of the heat on this mesh of 175 wavevectors, each with its number of equivalent wavevectors, its frequency, speed and lifetime, and their joint share: branch 2 at q = (1/7, 0, −1/5), ×2, 31 cm⁻¹, 3.4 km/s, 2.4 ps, 5.5%; branch 2 at q = (1/7, 1/5, −1/5), ×4, 36 cm⁻¹, 2.9 km/s, 1.9 ps, 5.3%; branch 3 at q = (0, 0, 1/5), ×2, 45 cm⁻¹, 3.9 km/s, 1.2 ps, 4.3%; branch 3 at q = (1/7, 0, 0), ×2, 45 cm⁻¹, 3.9 km/s, 1.2 ps, 4.1%; branch 3 at q = (0, 1/5, 0), ×2, 33 cm⁻¹, 3.9 km/s, 1.3 ps, 3.1%; branch 2 at q = (0, 1/5, 1/5), ×4, 35 cm⁻¹, 2.5 km/s, 1.3 ps, 3.1%; branch 1 at q = (0, 1/5, 0), ×2, 22 cm⁻¹, 2.7 km/s, 2.4 ps, 2.9%; branch 3 at q = (1/7, 0, −1/5), ×2, 44 cm⁻¹, 4.2 km/s, 0.71 ps, 2.6%. The modes nearest Γ also stand for the longer waves that the mesh misses, so their shares, and those of the lowest frequencies, depend on the mesh. The four-phonon rates are sampled at random, so the lifetime and share of a mode that is scattered mostly that way can be far off.", "It would be 26% higher without four-phonon scattering, the same with one isotope of each element, and the same by relaxation times. Tunnelling between modes gives 93% of it, or 1.9 W/(m K), which is left out of the shares of the heat above. In grains of 100 nm, whose walls scatter every phonon, it is 2.08 W/(m K), or 100% as much. That includes 1.9 W/(m K) of tunnelling, which was calculated again with the walls' scattering added to the modes' widths. Of the heat in those grains, tunnelling aside, half is carried below 47 cm⁻¹ and nine tenths below 114, and the lowest three branches carry 84%. Tunnelling isn't calculated again for the mean values without four-phonon scattering and with one isotope of each element, but is held at 1.9 W/(m K).", "By the fitted force constants, the lowest optical mode at Γ is 86 cm⁻¹, with 79% of its kinetic energy on O (35% on O3 and 19% on O1) and 20% on N; and the lowest mode of the waves that double the cell, at q = (0, 1/2, 0), is 50 cm⁻¹, with 61% of its kinetic energy on O (18% on O3 and 16% on O2), 23% on Co and 14% on N. A mode can be low because its atoms are heavy, so these shares needn't show which atom is held most loosely.", "At 600 K its phonons are strongly damped. Heat then also shifts their frequencies, which is left out, and can change the value by a third or more. The widths and the four-phonon share may be too high, and the conductivity too low, since the crystal has stiff bonds, with phonons up to 3680 cm⁻¹, and where such bonds swing, as in a molecular ion, this method can overstate four-phonon scattering. Hydrogen's zero-point motion is large, and its effect on the force constants is left out. In our test, r²SCAN gave LiH 1.5 times its measured conductivity, and NaH 3 times a pressed pellet's.", "A separate calculation of its harmonic spectrum, by frozen waves, found no imaginary mode at its own wavevectors."]}, "run_times": {"this_property": ["Drawing of randomly displaced supercells: 4 s on 4 vCPUs (AMD EPYC).", "r²SCAN+U+rVV10 single point, 74 runs (spin-polarised): from 11 s (90 atoms, 4 k-points) to 1.8 min (150 atoms, 4 k-points) on 16 vCPUs (AMD EPYC), summing to 48 min.", "PBEsol+U single point, 2 runs (30 atoms, 36 k-points, spin-polarised): 7 to 9 s each on 16 vCPUs (AMD EPYC).", "PBEsol+U search for the lowest filling of the orbitals (30 atoms, 8 k-points, spin-polarised, light settings): 20 s on 4 vCPUs (AMD EPYC).", "PBEsol+U relaxation, 3 runs (30 atoms, spin-polarised): from 13 s (36 k-points, 2 steps) to 41 s (36 k-points, 14 steps) on 16 vCPUs (AMD EPYC), summing to 86 s.", "PBEsol+U single point with band energies, 2 runs (30 atoms, 126 k-points, spin-polarised): 26 s (bands at 54 k-points) and 38 s (bands at 136 k-points) on 16 vCPUs (AMD EPYC).", "PBEsol+U DFPT permittivity and Born charges with their ground state (30 atoms, 48 k-points, further k-points of its own for the field's response, spin-polarised): 2.4 min on 16 vCPUs (AMD EPYC).", "phono3py and FourPhonon, phonon Boltzmann transport with three-phonon scattering and randomly sampled four-phonon processes, after a fit of force constants to given forces (30 atoms, 175 three-phonon q-points): 11 min on 16 vCPUs (AMD EPYC).", "Together these used 17 vCPU-hours."]}}